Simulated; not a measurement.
{"formula": "Cs2NaNbOF5", "space_group": "I4mm", "property": "effective masses", "method": {"name": "r²SCAN without spin–orbit coupling or phonons, as the bare bands' conductivity masses, averaged over each edge's carriers at 300 K", "program": "The DFT code and BoltzTraP2 26.3.1"}, "notes": ["A carrier's mass is the harmonic mean over directions.", "The distance to the next band is the least at one k-point, among the states within 0.1 eV of the edge.", "The masses are averaged over magnetic domains.", "The moments are held in their order, which a real crystal may have lost at 300 K. Another order, even of nearly the same energy, can halve or double a heavy mass.", "Values are capped at 50 mₑ. A heavier mass is only rough, and the interpolation's noise can make it far too light.", "The remaining notes are on the crystal's structure and ground state.", "r²SCAN can choose the wrong magnetic order, or give one to a crystal that really has none."], "caution": "Some of these results are doubtful; see the notes after them.", "structure": {"cell": {"a": 6.323, "c": 8.754}, "sites": [["Cs", "4b", 0, 0.5, 0], ["Na", "2a", 0, 0, 0.247], ["Nb", "2a", 0, 0, 0.7674], ["O", "2a", 0, 0, 0.9704], ["F", "2a", 0, 0, 0.5226], ["F", "8c", 0.2326, 0.2326, 0.7436]], "relaxed_in": "r²SCAN", "starting_structure": "a calculated one from the Open Quantum Materials Database"}, "values": {"electron_mass_mₑ": 20, "electron_masses_by_direction_mₑ": {"in the ab plane": 28, "along c": 14}, "electron_density_of_states_mass_mₑ": 13, "effective_density_of_conduction_states_at_300_K_per_cm3": 1.2e+21, "distance_to_the_next_conduction_band_of_its_spin_eV": 0.0, "hole_mass_mₑ": "over 50", "hole_masses_by_direction_mₑ": {"in the ab plane": "over 50", "along c": "over 50"}, "hole_density_of_states_mass_mₑ": 31, "effective_density_of_valence_states_at_300_K_per_cm3": 4.3e+21, "distance_to_the_next_valence_band_of_its_spin_eV": "over 3"}, "ground_state": {"method": "r²SCAN", "program": "dft", "energy_above_hull_meV_per_atom": 10, "magnetic_order": "antiferromagnetic", "kind_of_order_is_decided_in_this_method": false}, "notes_on_the_results": {"notes": ["Holes: 1200 mₑ in the ab plane and 860 along c, with a harmonic mean of 1100. Their density-of-states mass, with all bands and valleys, is 30.7 mₑ. At the edge's own wavevector, the next band of its spin lies 4.36 eV lower. Among the states within 0.1 eV of the edge, that vertical distance falls to about 4.26 eV.", "The gap of these bands, 1.78 eV, is well under HSE06's, 3.24, so their edges may be other states than the real ones, or have other shapes.", "The magnetic cell is twice as large as the crystal's primitive cell. That folds the bands, so the next band can be the same one, brought from another wavevector.", "A check of the slopes at some points suggests that the interpolation makes the electrons about 11% too heavy.", "The remaining notes are on the crystal's structure and ground state.", "The magnetic order is undecided, since the lowest states are too close to rank with confidence.", "The gap depends on the order: in r²SCAN and on the same k-points, another state, with a net moment of 1.0 μB per formula unit, has a gap that is 0.08 eV narrower.", "Without a U, the gap in r²SCAN of a compound with moments on an open d shell can be several times too narrow."], "on_the_method": {"known_error": "We have no test on magnets or on bands as narrow as its electrons' and holes', whose masses depend strongly on the functional, and whose real carriers often hop as small polarons."}}, "run_times": {"this_property": ["r²SCAN single point with band energies, 4 runs (20 atoms, 108 k-points, spin-polarised): from 45 s (bands at 36 k-points) to 3.6 min (bands at 320 k-points) on 16 vCPUs (Intel Xeon), summing to 8.2 min.", "BoltzTraP2, band interpolation and Boltzmann transport (20 atoms, 10 bands, 95 irreducible k-points): 4 s on 4 vCPUs (Intel Xeon).", "Together these used 2.2 vCPU-hours."]}}